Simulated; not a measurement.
{"subject": "Diffusion of one Cl adatom on Cu(110)", "series": ["Adatoms on Cu(110), in which the adatom changes", "Cl adatoms on metals' fcc (110) faces, in which the substrate's metal changes"], "substrate": "The cell has Cu₈₄ and one adatom, in 10.07 × 10.68 Å at 90°, and is 23.1 Å high. It was cut from the fcc crystal (a = 3.561 Å in r²SCAN+rVV10), with close-packed rows along x, and its lowest 36 atoms are held. The clean slab was relaxed in each semilocal method, also from one random shake, which found nothing lower by over 0.02 eV. No other reconstruction was tried, whatever the real face does.", "method": {"r²SCAN+rVV10": "Plane-wave PAW in the DFT code, with a cutoff of 450 eV (the middle of a smooth one), 3 × 3 k-points centred on Γ, Gaussian smearing of 0.15 eV extrapolated to zero, and a dipole correction. Sites and saddles were run without spin, unless a test of each found a lower magnetic state. Each site and saddle is converged to 0.03 eV/Å on DFT's own forces, and each saddle's DFT curvature along its path is negative or nearly zero, unless a doubt says otherwise. Forces had an SCF tolerance of 1e-6 eV an atom, which is looser than the default. Each energy had the default, and the program's search for lower electronic states.", "PBEsol": "Converged in the same way at its own lattice constant (+0.1%), with a cutoff of 420 eV. Its points began at r²SCAN+rVV10's, and it had no search of its own for other sites or paths.", "RPBE": "Converged in the same way at its own lattice constant (+3.2%), with a cutoff of 420 eV. Its points began at r²SCAN+rVV10's, and it had no search of its own for other sites or paths.", "search": "The learned potential PET-MAD-S v1.6.0, corrected to this case's 11 r²SCAN+rVV10 points, proposed the structures. From 7 unlike places it found 2 sites and traced 3 paths between sites. Exchange with the surface's atoms isn't covered. Every energy here is DFT's, but which sites a saddle joins, and the stability of each point in other directions, rest on that corrected potential.", "left_out": "The energies have no zero-point or thermal part, and no spin–orbit coupling. The cell is neutral, and the surface has no defects but those named."}, "known_errors": ["Against 87 measured barriers on flat faces, mostly of metals, r²SCAN+rVV10's median error is 26% (0.08 eV), more often too high than too low, which misses our mark of 20%. Between cases that share an adatom or a substrate and differ by over 0.1 eV, it has the right order in 169 of 186 pairs, with a mean error of 47% of the mean difference. The measurements have errors too, and those of different laboratories sometimes differ severalfold. On the 67 that all three have, the median errors are 25% in r²SCAN+rVV10, 26% in PBEsol and 19% in RPBE.", "Against 26 measured adsorption energies of metal atoms, nearly all on metals, r²SCAN+rVV10's median error is 26% (0.53 eV; always guessing the measured median gives 15%), and it binds too strongly in 21. That misses our mark of 10%.", "A harder search from other starts, begun on another potential, was made for 24 random cases of this sort. It changed none of 31 barriers by over 0.03 eV, and 2 more had a value in only one of the searches. Rearranged structures are only met by chance, and it met one over 0.1 eV below the usual search's lowest in 1 of those cases. In one its lowest site was 1.6 eV (20%) higher.", "In 15 random cases on flat metals, two more layers with a finer k-mesh and more vacuum changed barriers by a mean of 0.01 eV (2% of their mean size) and at most 0.03 eV, and adsorption energies by a mean of 0.04 eV (1% or less of their mean size) and at most 0.14 eV. In 1 case the larger cell gave no barrier. In one more the two cells' lowest sites were unlike structures, 2.8 eV apart.", "In 11 random cases on flat metals, a wider cell changed barriers by a mean of 0.01 eV (3% of their mean size) and at most 0.07 eV, and adsorption energies by a mean of 0.04 eV (1% of their mean size) and at most 0.11 eV. In one more the two cells' lowest sites were unlike structures, 1.1 eV apart."], "meanings": "An adsorption energy is from the clean slab and the free atom, and is negative where the atom binds. A barrier for hopping is the highest saddle on the lowest route that was found from the adatom's lowest site to a copy of it, less that site's energy. A structure counts as rearranged, and not as a site, if an atom of the slab has left its place, or if the adatom lies over 2 Å below where it would touch the slab from above (by covalent radii).", "energies_eV": {"barrier for hopping, in the easiest direction": {"r²SCAN+rVV10": 0.199, "PBEsol": 0.206, "RPBE": 0.289}, "adsorption energy": {"r²SCAN+rVV10": -3.772, "PBEsol": -3.758, "RPBE": -3.2}}, "agreement_between_methods": ["The barrier for hopping spans 0.090 eV among these 3 methods, or 39% of their mean size.", "The adsorption energy spans 0.572 eV among these 3 methods, or 16% of their mean size.", "They agree on the sign of each energy that more than one of them gives."], "rates_per_second": {"about": "At 25, 100, 250 and 400 °C, for crossing one copy of that saddle from the site that its barrier counts from, by transition-state theory with no tunnelling or recrossing. Every method takes r²SCAN+rVV10's prefactors, which treat the adatom alone, on a held slab, as a quantum harmonic oscillator. The prefactors haven't been checked against measurements, and an error of 0.1 eV in a barrier changes a rate 49-fold at 25 °C and 5.6-fold at 400 °C.", "hopping, in the easiest direction": {"prefactor": "3.7e12, 3.6e12, 3.6e12, 3.5e12 (from vibrations of 1.2, 4.5 and 7.7 THz at the site, and 2.2 and 5.6 THz across the saddle)", "r²SCAN+rVV10": "1.6e9, 7.4e9, 4.3e10, 1.1e11", "PBEsol": "1.2e9, 6.0e9, 3.7e10, 1.0e11", "RPBE": "4.8e7, 4.5e8, 5.8e9, 2.4e10", "fastest_over_slowest": "33, 16, 7.4, 4.7"}}, "routes_in_r²SCAN+rVV10": {"barrier for hopping, in the easiest direction": "Routes of this height span the whole plane. On the corrected potential one of them has 2 moves, of 2.2 and 2.2 Å, and advances by (2.5, 0.0) Å."}, "sites_and_saddles_in_r²SCAN+rVV10": {"lowest site": {"place": "a short bridge, on a row", "nearest_neighbours_A": "2 Cu at 2.25", "height_over_the_clean_slab's_outermost_atom_A": 1.96, "most_displaced_atom_of_the_slab": "Cu, by 0.12 Å", "adatom's_Bader_charge_e": -0.58, "adatom's_Hirshfeld_moment_muB": 0.0, "change_in_the_work_function_eV": 0.4, "atoms_around_the_adatom_A": "Cl 0.00 0.00 0.00; Cu 1.28 0.00 -1.84; Cu -1.28 0.00 -1.84; Cu 0.00 1.78 -3.12; Cu 0.00 -1.79 -3.12; Cu 1.26 3.56 -1.97; Cu -1.26 3.56 -1.97; Cu 1.26 -3.56 -1.97; Cu -1.26 -3.56 -1.97; Cu -3.79 0.00 -1.96; Cu 3.79 0.00 -1.96"}, "saddle of the hop": {"energy_over_the_lowest_site_eV": 0.199, "place": "0.4 Å from a hollow of the trough", "nearest_neighbours_A": "1 Cu at 2.31, 1 Cu at 2.62, 1 Cu at 2.66", "height_over_the_clean_slab's_outermost_atom_A": 1.56, "most_displaced_atom_of_the_slab": "Cu, by 0.11 Å", "adatom's_Bader_charge_e": -0.59, "adatom's_Hirshfeld_moment_muB": 0.0, "change_in_the_work_function_eV": 0.18, "adatom's_rough_share_of_the_motion_along_the_path": 0.88, "atoms_around_the_adatom_A": "Cl 0.00 0.00 0.00; Cu 0.93 -1.50 -1.48; Cu 0.88 1.96 -1.49; Cu -1.62 -1.49 -1.50; Cu -0.38 0.26 -2.80; Cu -1.65 2.03 -1.56; Cu 2.18 0.25 -2.75; Cu -2.89 0.25 -2.72; Cu 3.45 -1.52 -1.57"}, "other site 1": {"energy_over_the_lowest_site_eV": 0.121, "place": "a long bridge, in the trough", "nearest_neighbours_A": "2 Cu at 2.31", "height_over_the_clean_slab's_outermost_atom_A": 1.67, "most_displaced_atom_of_the_slab": "Cu, by 0.13 Å", "adatom's_Bader_charge_e": -0.57, "adatom's_Hirshfeld_moment_muB": 0.0, "change_in_the_work_function_eV": 0.24, "atoms_around_the_adatom_A": "Cl 0.00 0.00 0.00; Cu 0.01 1.70 -1.56; Cu 0.01 -1.70 -1.56; Cu -1.29 0.00 -2.88; Cu 1.30 0.00 -2.88; Cu -2.54 1.77 -1.68; Cu -2.54 -1.77 -1.68; Cu 2.55 1.77 -1.68; Cu 2.55 -1.77 -1.68"}}, "clean_surface": {"work_function_eV": {"r²SCAN+rVV10": 4.44, "PBEsol": 4.48, "RPBE": 4.18}, "top_layer's_d_band_centre_from_the_Fermi_level_eV": {"r²SCAN+rVV10": {"Cu": -2.43}}}, "free_atom": {"moment_muB": {"r²SCAN+rVV10": 1.0, "PBEsol": 1.0, "RPBE": 1.0}}, "run_times": ["r²SCAN+rVV10 relaxation of a bulk metal in the DFT code (1 atoms): 8 s on 8 vCPUs (AMD EPYC).", "r²SCAN+rVV10 relaxation of a clean slab (84 atoms): 425 s on 16 vCPUs (AMD EPYC).", "search for sites and paths on the learned potential PET-MAD-S v1.6.0 (85 atoms): 108 s on 8 vCPUs (Intel Xeon).", "r²SCAN+rVV10 single points that steer the search in the DFT code, 3 runs (85 atoms): 58 to 177 s each on 16 vCPUs (AMD EPYC, Intel Xeon).", "search for sites and paths on the learned potential PET-MAD-S v1.6.0, corrected to the DFT points so far, 3 runs (85 atoms): 129 to 405 s each on 8 vCPUs (AMD EPYC, Intel Xeon).", "r²SCAN+rVV10 points that settle a minimum, and its search for lower states, in the DFT code, 2 runs (85 atoms): 702 to 922 s each on 16 vCPUs (Intel Xeon).", "r²SCAN+rVV10 points that settle a saddle, and its search for lower states, in the DFT code (85 atoms): 588 s on 16 vCPUs (AMD EPYC).", "r²SCAN+rVV10 single point of a clean slab, with the search for lower states, in the DFT code (84 atoms): 434 s on 16 vCPUs (AMD EPYC).", "r²SCAN+rVV10 states of a free atom in the DFT code (1 atoms): 175 s on 8 vCPUs (AMD EPYC).", "r²SCAN+rVV10 single points for the adatom's vibrations in the DFT code, 2 runs (85 atoms): 274 to 302 s each on 16 vCPUs (AMD EPYC, Intel Xeon).", "PBEsol relaxation of a bulk metal in the DFT code (1 atoms): 7 s on 8 vCPUs (AMD EPYC).", "PBEsol relaxation of a clean slab, 2 runs (84 atoms): 30 to 245 s each on 16 vCPUs (AMD EPYC).", "PBEsol single point of a clean slab, with the search for lower states, in the DFT code (84 atoms): 241 s on 16 vCPUs (AMD EPYC).", "PBEsol states of a free atom in the DFT code (1 atoms): 29 s on 8 vCPUs (AMD EPYC).", "PBEsol points that settle a minimum, and its search for lower states, in the DFT code, 2 runs (85 atoms): 284 to 400 s each on 16 vCPUs (AMD EPYC, Intel Xeon).", "PBEsol points that settle a saddle, and its search for lower states, in the DFT code (85 atoms): 537 s on 16 vCPUs (Intel Xeon).", "RPBE relaxation of a bulk metal in the DFT code (1 atoms): 6 s on 8 vCPUs (AMD EPYC).", "RPBE relaxation of a clean slab, 2 runs (84 atoms): 29 to 254 s each on 16 vCPUs (AMD EPYC).", "RPBE single point of a clean slab, with the search for lower states, in the DFT code (84 atoms): 245 s on 16 vCPUs (AMD EPYC).", "RPBE states of a free atom in the DFT code (1 atoms): 31 s on 8 vCPUs (AMD EPYC).", "RPBE points that settle a minimum, and its search for lower states, in the DFT code, 2 runs (85 atoms): 347 to 877 s each on 16 vCPUs (AMD EPYC, Intel Xeon).", "RPBE points that settle a saddle, and its search for lower states, in the DFT code (85 atoms): 284 s on 16 vCPUs (AMD EPYC)."]}